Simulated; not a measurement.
{"formula": "Sc2AsSe", "space_group": "P6_3/mmc", "property": "pair of antisites", "of": {"defect": "As and Sc on each other's sites", "charge": 0}, "method": {"name": "r²SCAN supercell, relaxed in a fixed cell", "program": "dft", "known_error": "It wasn't checked against measurement; in our tests larger cells changed it by up to 0.52 eV, and may change it by more where the two atoms aren't neighbours or leave their sites."}, "notes": ["Those differ slightly, which adds to the error of any difference between the runs, and can by itself fail a check.", "Two nearby atoms of unlike elements, from among As and Sc, were exchanged in a supercell of 56 atoms that repeats every 10.2 Å, and all atoms were relaxed in the fixed cell."], "values": {"energy_to_exchange_two_nearby_atoms_eV": 10.52}, "structure": {"cell": {"a": 3.843, "c": 12.899}, "sites": [["Sc", "4f", "1/3", "2/3", 0.6156], ["As", "2a", 0, 0, 0], ["Se", "2c", "1/3", "2/3", 0.25]], "relaxed_in": "r²SCAN", "starting_structure": "a calculated one from the Alexandria database"}, "ground_state": {"method": "r²SCAN", "program": "dft", "energy_above_hull_meV_per_atom": 0, "magnetic_order": "none"}, "notes_on_the_results": {"notes": ["The cheapest pair that stays exchanged is As–Sc (4.68 Å), whose exchange takes 10.52 eV.", "The mean distance to the atoms that were nearest to each site goes from 2.67 to 3.04 Å with Sc on As's site (6 Sc, which end at 2.70 to 3.37 Å) and from 2.74 to 3.11 Å with As on Sc's site (3 As and 3 Se, which end at 2.47 to 3.84 Å). Those atoms are each site's nearest before the swap, and needn't be so afterwards. The distances that shorten by 0.4 Å or more, to under 3.6 Å, are 1 As–Sc from 3.84 to 2.64 Å, 1 As–Sc from 3.72 to 2.66 Å, 1 Sc–Sc from 3.84 to 3.38 Å, 2 As–Sc from 3.84 to 2.92 Å, 1 Sc–Se from 3.91 to 2.91 Å, 1 As–Sc from 3.72 to 3.03 Å and 1 more, which may include new bonds. In all, 2 As and 2 Sc move by 0.7 to 1.0 Å.", "The exchanged atoms' moments: Sc +0.7 μB, against +0.0 on its own site. Each is counted in a sphere whose size follows the atom's shortest bond, so part of a change can come from that. It has a moment of 3.75 μB.", "A learned potential (PET-OMat) gave DFT its first guess. It also pushed the atoms around this pair to look for other minima, and the lowest that it reached in that way led DFT to the form that counts. Also relaxed: As–Sc (4.68 Å) from its first guess, 0.08 eV higher. As–Sc (2.67 Å) doesn't count, since on relaxing one of the two atoms goes back to its own site. But the exchange of As–Sc (2.67 Å) then leaves another defect, with an atom of Sc 2.6 Å from the nearest Sc site. That takes only about 5.5 eV, on the relaxation's k-points and with no further check, so the crystal may disorder more easily than its swap suggests."]}, "run_times": {"this_property": ["The learned potential PET-OMat, relaxations of a supercell with an antisite pair, 2 runs (56 atoms, 1 defect position): 37 to 55 s each on 16 vCPUs (AMD EPYC).", "r²SCAN relaxation in a fixed cell, 8 runs (56 atoms, 3×3×3 k-mesh): from 1.7 min (4 steps) to 19 min (spin-polarised, 18 steps) on 16 vCPUs (AMD EPYC), summing to 62 min.", "r²SCAN single point, 4 runs (56 atoms, spin-polarised): from 7 s (3×3×3 k-mesh) to 27 s (180 k-points) on one H100 GPU, summing to 57 s.", "r²SCAN single point, 3 runs (56 atoms, 3×3×3 k-mesh, spin-polarised): 2.5 to 5.2 min each on 16 vCPUs (AMD EPYC), summing to 11 min.", "r²SCAN single point, 2 runs (8 atoms): 5 s (189 k-points) and 14 s (1,260 k-points) on 4 vCPUs (AMD EPYC).", "r²SCAN single point (56 atoms, 180 k-points, spin-polarised): 9.9 min on 32 vCPUs (AMD EPYC).", "r²SCAN single point, 2 runs (56 atoms, 3×3×3 k-mesh, spin-polarised): 7.0 to 20 min each on 16 vCPUs.", "r²SCAN single point (56 atoms, 3×3×3 k-mesh, spin-polarised): 32 s on one H100 GPU.", "Together these used 32 vCPU-hours and 89 s of an H100.", "Its runs, timed or not, include those on the perfect crystal."]}}